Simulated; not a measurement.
{"formula": "Co2CuAl3", "space_group": "P4/mmm", "property": "magnetocrystalline anisotropy and orbital moments", "method": {"name": "r²SCAN with spin–orbit coupling, in the projected form, by second variation, summed by tetrahedra", "program": "dft", "known_error": "On 20 ferromagnetic metals in our tests, given their measured structures and orders, it had the measured easy direction for 16 and the anisotropy constant within a factor of two for 10, but another order can reverse its sign. r²SCAN has no unique form for spins that can tilt. On 60 random magnets with small cells, in the DFT code but with smearing, older PAW data and coarser k-meshes, the spin–orbit part in its multicollinear form, which we trust less, differed from the projected form's by a median of 21%, and had the other sign for 6. In the projected form, second variation came within 10% of self-consistent runs for 56 of the 58 of those that had both."}, "notes": ["The anisotropy is for 0 K, and includes the dipolar energy. We haven't tested the orbital moments against measurements.", "The remaining notes are on the crystal's structure and ground state.", "r²SCAN puts the magnetic metals Cr, Fe and Co too low in energy beside many of their compounds, so one that has been made can seem unstable, most of all where that element is among its competing phases.", "r²SCAN can give a metal moments that are too large, or that the real one lacks, and can choose the wrong order."], "caution": "The crystal's structure or ground state is in some doubt; see the notes after the results.", "values": {"anisotropy_constant_MJ_per_m3": 0.033, "anisotropy_energy_meV_per_magnetic_atom": 0.0074, "easy_axis": "a", "hard_axis": "b", "direction_is_clear_of_the_k_point_error": true, "orbital_moments_μB": {"spins along a": {"Co": 0.027}, "spins along c": {"Co": 0.026}}}, "structure": {"cell": {"a": 2.848, "c": 8.803}, "sites": [["Co", "2g", 0, 0, 0.337], ["Cu", "1a", 0, 0, 0], ["Al", "1d", 0.5, 0.5, 0.5], ["Al", "2h", 0.5, 0.5, 0.1797]], "relaxed_in": "r²SCAN", "starting_structure": "a calculated one from the Alexandria database"}, "ground_state": {"method": "r²SCAN", "program": "dft", "energy_above_hull_meV_per_atom": 7, "magnetic_order": "antiferromagnetic"}, "notes_on_the_results": {"notes": ["In the calculated order, spins are opposed in half of the Co–Co pairs at 2.85 Å and in none at 2.87 Å. The real crystal's pattern can be another.", "Spin–orbit coupling is added to the collinear state by second variation. In r²SCAN the spin moments within atomic spheres are Co ±0.74 μB.", "The easiest direction is a. Spins along c cost 0.0074 meV per magnetic atom more, and along b, the hardest, 0.0320. The barrier between the first two is K = 0.0330 MJ/m³, to within about 0.0020 from the k-points and how they are summed. The order has less symmetry than the crystal, and this is for the domain whose spins are reversed by the shortest step along b and kept by that along a.", "In meV per magnetic atom, the energy along c less that along a is made of +0.0069 from spin–orbit coupling in second variation with smearing, −0.0005 from removing the smearing and +0.0010 from the dipolar fields between the atoms (without a sample's shape). Half the change in each element's spin–orbit energy is Co +0.0060, Cu +0.0009, Al +0.0002. That splits what two elements cause together equally between them, and would add up to the first part if second order were exact.", "Orbital moments are means over a site's atoms, projected on orthogonalised (Löwdin) atomic orbitals, in second variation, and positive where parallel to the atom's spin.", "The dipolar part is summed over the spin density of the run without spin–orbit coupling. It leaves out each atom's field on itself, taking an atom to be all the points that lie nearest to it. With touching spheres as the atoms, it would be +0.0009 meV per magnetic atom, in place of +0.0010.", "In its projected form, r²SCAN sees the spin density only along the direction that is being tested, so a tilt of the spins away from that direction has no exchange field.", "The finest k-mesh has 2,808 points. The directions' energies are summed on it by tetrahedra, which have no smearing but converge more slowly with the k-mesh. The density, the spin and orbital moments and the elements' shares have a Gaussian smearing of 0.1 eV. The PAW data and the cutoff, of 561 eV, are the defaults of the DFT code.", "The remaining notes are on the crystal's structure and ground state.", "In its magnetic order, a distortion strains the crystal by up to 0.9%, which is averaged out in the structure that is given."]}, "run_times": {"this_property": ["r²SCAN single point (12 atoms, 351 k-points, spin-polarised): 41 s on 4 vCPUs (Intel Xeon).", "NumPy and SciPy, dipolar sum over the spin density: 7 s on 4 vCPUs (Intel Xeon).", "r²SCAN single point with force-theorem magnetic anisotropy, continued from the converged state (12 atoms, 351 k-points, 2,808-point k-mesh for the non-self-consistent bands, spin-polarised): 5.2 min on 4 vCPUs (Intel Xeon).", "Together these used 24 vCPU-minutes."]}}